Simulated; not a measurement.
{"formula": "Sm6RuO12", "space_group": "R-3", "property": "refractive index and optical absorption", "method": {"name": "r²SCAN by independent particles, moved to HSE06's gap, without excitons, local fields, phonons or spin–orbit coupling", "program": "our DFT code"}, "notes": ["Optical spectrum by independent particles, in our DFT code with r²SCAN, without excitons, local fields, phonons or spin–orbit coupling. Every transition is moved up by 0.92 eV, which makes the least direct gap 1.03 eV, as in HSE06. That is also its band gap.", "Coordinates of k are in the reciprocal axes of the conventional cell.", "The remaining notes are on the crystal's structure and ground state.", "Sm is calculated as trivalent, with its 4f electrons held in the core, so their moment and levels are left out. Its PAW file is pslibrary's, regenerated with an added f projector that was set by agreement with VASP.", "Sm's empty 4f level may really lie below the conduction band, and narrow the gap.", "r²SCAN can choose the wrong magnetic order, or give one to a crystal that really has none."], "caution": "Some of these results are doubtful; see the notes after them.", "values": {"refractive_index_at_589_nm": null, "onset_of_direct_absorption_at_1_per_μm_eV": null}, "structure": {"cell": {"a": 9.967, "c": 9.566}, "sites": [["Sm", "18f", 0.0462, 0.2573, 0.6451], ["Ru", "3a", 0, 0, 0], ["O", "18f", 0.0364, 0.2255, 0.4028], ["O", "18f", 0.0418, 0.182, 0.8913]], "relaxed_in": "r²SCAN", "starting_structure": "a calculated one from the Alexandria database"}, "ground_state": {"method": "r²SCAN", "program": "our DFT code", "energy_above_hull_meV_per_atom": 31, "magnetic_order_without_4f_moments": "ferromagnetic"}, "notes_on_the_results": {"notes": ["The unshifted direct gap is under 0.15 eV. The dipoles grow as one over that gap, and a shift doesn't shrink them, so the absorption near the edge can be far too high. So none of the figures in these notes is given as a value.", "The transition across r²SCAN's least direct gap, at the zone-boundary point k = (0.5, 0, 0.5), is forbidden or nearly so: its Kane energy 2|p|²/m is under 0.01 eV. No transition at that point up to 3.0 eV higher has a mean Kane energy of 1 eV.", "Averaged over polarisations, absorption reaches 1 per μm (10⁴ cm⁻¹) at 1.03 eV, which is 0.01 eV above the band gap of 1.03 eV, and 10 per μm at 1.18 eV. At 589 nm (2.10 eV) it is 14 per μm.", "The polarisations' onsets lie close together: their spread, from where one reaches 1 per μm to where all do, is 0.04 eV.", "Up to 8 eV, the mean ε₂, smoothed by 0.1 eV, has peaks of 5.0 at 1.2 eV, 2.9 at 2.1 eV and 3.8 at 3.2 eV.", "With the ions held, the mean permittivity is 6.53 in the static limit, for a long-wave index of 2.56 and a birefringence of 0.359. At 589 nm the mean refractive index is 2.53 (2.57 across c and 2.44 along c), with a birefringence of 0.383. That photon's energy lies above the direct gap, so the index there is the real part of a complex one, and can change fast with the wavelength. The mean index doesn't rise from 656 nm to 486, where it is 2.47 and 2.45, so it has no Abbe number.", "Sunlight (AM1.5G) offers 46.7 mA/cm² above the band gap of 1.03 eV, of which a film 500 nm thick on a mirror, with no reflection at its front, absorbs 45.9. With only the radiative loss of a perfect absorber with that gap, the film's efficiency would be 31.1%.", "The shift exceeds the gap that it corrects, so the strength of the absorption near the edge is uncertain. In a magnet one shift for all transitions is crude, and those within an ion's own shell, which colour many such crystals, are missing. Its magnetic order, with its orbitals, has less symmetry than the given structure, and so adds to any difference between polarisations. Domains, or warmth, would average that part out. The 4f electrons of Sm are held in the core, so every transition from or to them is missing.", "The order of its spins splits polarisations that the given structure makes alike, so the spread of the onsets is unsure, and the birefringence may owe something to that order.", "HSE06 can hold up moments and open a false gap in a compound of a 4d or 5d metal that is really a metal, as many ruthenates and molybdates are.", "The remaining notes are on the crystal's structure and ground state.", "A distortion to a lower symmetry strains the crystal by up to 0.7% and shifts atoms by up to 0.04 Å, which is averaged out in the structure that is given.", "Without a U, the gap in r²SCAN of a compound with moments on an open d shell can be several times too narrow.", "The ground state leaves out spin–orbit coupling, which is strong on Ru, and can change or remove the moments, and with them the order and any gap."], "on_the_method": {"known_error": "Our tests don't cover a spectrum that fails its checks."}}, "run_times": {"this_property": ["Our DFT code, HSE06 single point with band energies (19 atoms, 36 k-points, bands at 8 k-points, spin-polarised): 13 min on 16 vCPUs (Intel Xeon).", "Our DFT code, r²SCAN single point with independent-particle optics (19 atoms, 168 k-points, 172 bands, k·p interpolation between the k-points, spin-polarised): 2.2 min on 16 vCPUs (Intel Xeon).", "Our DFT code, r²SCAN single point with independent-particle optics (19 atoms, 168 k-points, 1 k-point for the optics, 58 empty bands, spin-polarised): 98 s on 16 vCPUs (Intel Xeon).", "Together these used 4.6 vCPU-hours."]}}